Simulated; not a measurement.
{"formula": "KCoRuCl6", "space_group": "C2", "property": "altermagnetism and spin splitting", "method": {"name": "r²SCAN+U+rVV10 (U = 2.3 eV on Co)", "program": "dft", "known_error": "Its classing of a given order agreed with a second analysis for all 137 antiferromagnets in our tests, so it is as sure as the calculated order and structure."}, "notes": ["These values belong to the calculated collinear order, which may well not be the real one, and another order would have others.", "The remaining notes are on the crystal's structure and ground state.", "The crystal's structure is within 0.1 Å of space group P312.", "r²SCAN+U+rVV10 can choose the wrong magnetic order, or give one to a crystal that really has none.", "With a U, an order of the d orbitals can distort a crystal far more than it really does."], "caution": "The crystal's structure or ground state is in some doubt; see the notes after the results.", "structure": {"cell": {"a": 6.223, "b": 10.75, "c": 6.866, "beta": 90.53}, "sites": [["K", "2a", 0, 0, 0], ["Co", "2b", 0, 0.6691, 0.5], ["Ru", "2b", 0, 0.3331, 0.5], ["Cl", "4c", 0.1285, 0.4974, 0.7019], ["Cl", "4c", 0.1745, 0.1875, 0.6998], ["Cl", "4c", 0.1877, 0.8215, 0.6981]], "relaxed_in": "r²SCAN+U+rVV10 (U = 2.3 eV on Co)", "starting_structure": "a calculated one from the Alexandria database"}, "values": {"is_altermagnet": false, "largest_spin_moment_within_a_sphere_μB": 2.67}, "ground_state": {"method": "r²SCAN+U+rVV10", "program": "dft", "energy_above_hull_meV_per_atom": 34, "magnetic_order": "antiferromagnetic", "kind_of_order_is_decided_in_this_method": false}, "notes_on_the_results": {"notes": ["In the calculated order, spins are parallel out to 3.58 Å, and opposed in all of the Co–Ru pairs at 3.61 Å. The real crystal's pattern can be another.", "It isn't an altermagnet, since a translation takes one spin's atoms to the other's, which makes the two spins' bands the same at every k-point. None of the orders that were searched is one.", "The remaining notes are on the crystal's structure and ground state.", "The crystal's relaxation began in space group P312 with 9 atoms in the primitive cell, and didn't keep that symmetry.", "The magnetic order is undecided, since the lowest states are too close to rank with confidence.", "The gap depends on the order: in r²SCAN+U+rVV10 and on the same k-points, another state, with a net moment of 2.0 μB per formula unit, has a gap that is 0.12 eV narrower.", "The crystal has moments on Ru, which has no U, and in our tests on such compounds the gap in r²SCAN+U+rVV10 was typically a third of HSE06's.", "The ground state leaves out spin–orbit coupling, which is strong on Ru, and can change or remove the moments, and with them the order and any gap."]}}